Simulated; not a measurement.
{"material": "amorphous Hf₃₈Zr₂₉La₂₁Mg₁₂ oxide", "nominal_atomic_percent": {"Hf": 13.69, "La": 7.57, "Mg": 4.32, "O": 63.96, "Zr": 10.45}, "how_its_cells_were_made": "The learned potential PET-MAD-S 1.6 cooled 6 melts of about 101 atoms (starting temperature 4200 to 4500 K) at 93 to 290 K/ps, with its pressure corrected to DFT's, to 45% of their starting temperature, and then to 300 K in a few ps. VASP, in r²SCAN+rVV10 without spin, then relaxed each glass's atoms and volume at 0 K. Springs kept the hot anions from pairing. So fast a quench leaves more disorder than a real glass has, and the composition may really crystallise or unmix.", "cell": "Number 2 of 6. One cell's values scatter about the glass's.", "atoms_in_the_cell": {"Hf": 14, "La": 8, "Mg": 4, "O": 66, "Zr": 11}, "structure": {"method": "A learned potential's quench, last relaxed in r²SCAN+rVV10 by our DFT code.", "cubic_cell_side_angstrom": 11.098, "positions_angstrom": {"Hf": [[3.23, 6.58, 10.86], [1.89, 4.07, 4.53], [7.9, 10.22, 10.63], [0.13, 8.44, 10.7], [4.15, 3.81, 1.09], [5.6, 2.13, 3.88], [10.05, 5.52, 6.31], [6.44, 7.08, 0.41], [1.44, 7.86, 7.56], [2.05, 9.54, 2.03], [3.96, 6.83, 3.26], [5.93, 4.35, 9.52], [7.14, 3.43, 6.86], [1.1, 4.89, 1.18]], "La": [[7.06, 5.18, 3.63], [6.45, 9.84, 2.94], [4.36, 9.48, 8.82], [9.65, 1.96, 8.9], [9.7, 2.48, 4.58], [3.65, 1.99, 6.97], [4.17, 5.73, 6.63], [1.37, 4.33, 8.65]], "Mg": [[9.4, 8.38, 5.33], [6.58, 1.41, 9.38], [7.72, 6.78, 8.37], [0.35, 1.94, 1.22]], "O": [[1.23, 6.77, 0.16], [0.02, 8.86, 2.15], [9.65, 6.65, 4.41], [10.86, 7.9, 8.83], [9.89, 9.94, 10.19], [2.58, 10.86, 6.83], [7.77, 8.58, 9.19], [6.46, 5.37, 7.72], [4.22, 0.61, 4.54], [2.73, 6.58, 8.88], [5.32, 2.64, 10.77], [0.22, 1.31, 10.51], [1.33, 1.68, 4.98], [0.8, 6.07, 6.98], [5.3, 6.18, 4.7], [10.1, 4.17, 7.86], [3.08, 5.39, 1.88], [8.35, 4.46, 5.63], [4.46, 8.72, 3.9], [5.48, 3.77, 2.52], [0.17, 8.92, 6.27], [0.92, 0.35, 2.28], [8.78, 9.02, 3.46], [7.44, 3.17, 8.91], [5.02, 5.37, 11.04], [1.94, 9.28, 8.95], [5.88, 10.86, 10.3], [4.4, 3.93, 8.37], [2.02, 10.16, 4.22], [3.27, 8.14, 6.63], [8.1, 1.26, 10.7], [9.06, 7.2, 7.04], [10.22, 0.07, 4.61], [2.59, 3.98, 6.4], [8.11, 3.78, 0.87], [8.02, 6.37, 1.78], [8.36, 10.83, 1.59], [8.47, 9.71, 6.35], [5.94, 1.55, 7.51], [5.67, 3.33, 5.51], [1.15, 3.33, 2.51], [3.41, 0.4, 9.78], [1.47, 9.9, 0.19], [7.59, 2.75, 3.49], [7.51, 5.86, 10.16], [6.82, 0.46, 4.58], [1.65, 2.02, 8.31], [9.79, 1.68, 2.29], [8.07, 11.08, 8.54], [6.93, 8.93, 0.81], [9.69, 7.4, 0.33], [5.98, 1.04, 1.99], [10.88, 4.18, 10.86], [3.5, 2.9, 3.89], [5.41, 10.03, 6.71], [2.59, 5.91, 4.46], [8.44, 1.88, 6.55], [5.6, 6.76, 2.14], [3.67, 10.74, 1.93], [3.08, 7.9, 1.63], [11.07, 4.28, 5.0], [10.5, 5.53, 2.0], [10.9, 11.09, 7.81], [3.18, 2.07, 1.33], [4.82, 7.82, 10.4], [2.55, 4.47, 10.78]], "Zr": [[10.06, 10.65, 2.71], [9.67, 7.36, 2.52], [0.73, 10.91, 5.91], [4.47, 0.74, 0.41], [7.16, 0.11, 6.55], [1.41, 0.24, 9.35], [9.42, 9.3, 8.11], [3.79, 9.78, 5.45], [2.54, 1.18, 3.35], [9.2, 5.29, 0.28], [7.9, 1.91, 1.53]]}}, "density": {"method": "The volume that VASP's r²SCAN+rVV10 gave after the learned potential's quench.", "known_error": "It was 4% from the measured density (root mean square) in 45 oxide glasses and dense films.", "g_per_cm3": 7.01}, "thermal_conductivity": {"method": "Calculated by the harmonic theory of Allen and Feldman, in r²SCAN+rVV10 without spin, by our plane-wave PAW DFT code. That relaxed the cell's atoms again at its volume, to 0.003 eV/Å, and found its force constants by perturbation theory, at 500 eV and Γ. They were interpolated to 4×4×4 wavevectors, with the long-ranged forces of the Born charges. A mode's diffusivity sums its couplings to the others by the heat flux, and we gave that sum's delta function a Gaussian's standard deviation of 1 meV, which is four spacings of the lower half of the modes. The modes have Bose–Einstein statistics, and the structure is frozen at every temperature. Anharmonicity, the long free paths of sound waves, any electrons' heat and a film's interfaces are left out.", "known_error": "It usually reads low, and it failed its check on films. For about 55 bulk oxide glasses at room temperature, it gave a median 0.8 of the measured value, and 0.65 to 1.1 for eight in ten. About a quarter of those were measured as diffusivities, which we multiplied by our own heat capacities. For 19 oxide and nitride films the median was 0.8 too, but that range was 0.5 to 1.6, and it predicted the changes between one laboratory's films no better than assuming none. In–Zn and In–Ga–Zn oxides read 0.45 to 0.75, and no oxide of Hf or Zr could be checked. Other temperatures are nearly unchecked, and the cold values can be much lower still, as Si₃N₄'s was at 100 K.", "at_300_k_w_per_m_k": 0.848, "along_x_y_and_z_at_300_k_w_per_m_k": [0.837, 0.863, 0.843], "by_temperature_w_per_m_k": {"100 K": 0.421, "150 K": 0.586, "200 K": 0.706, "250 K": 0.79, "300 K": 0.848, "400 K": 0.918, "500 K": 0.956, "600 K": 0.979}}, "dielectric_response": {"method": "Perturbation theory in r²SCAN+rVV10 by our DFT code, on a shifted 2×2×2 mesh, with the ions' part from the harmonic modes at Γ. One soft mode can dominate that part in a cell.", "known_error": "These weren't themselves checked against measurements. In 356 oxide cells both constants were a median 2% above those of a method in VASP, whose static constant erred by about 25% against measured oxides. That one was 1.6 to 1.8 times too high for five of nine films with much La or Zr, and only 0.4 to 0.6 of the four highest measured constants, those of Nb₂O₅, SrTa₂O₆, LaLuO₃ and a bismuth borate.", "electronic_dielectric_constant": 4.31, "static_dielectric_constant": 22.4, "mean_born_charges_e": {"Hf": 5.01, "La": 4.21, "Mg": 2.11, "O": -2.54, "Zr": 5.04}}, "notes_on_the_results": {"remarks": ["1 of the 6 melts showed Bragg peaks at first, and ended amorphous only when cooled again, faster."]}, "run_times": ["r²SCAN+rVV10 relaxation, perturbation theory with a field and Allen–Feldman sums in our DFT code (103 atoms): 725 s on 16 vCPUs (AMD EPYC)."]}